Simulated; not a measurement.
{"formula": "CuCdAlS3", "space_group": "Cm", "property": "Bader charges", "method": {"name": "r²SCAN, with Bader's analysis of the density", "program": "our DFT code", "known_error": "In our tests on over 100 crystals, our DFT code's and VASP's mean charges of an element differed by 0.01 e in the median, and by about 0.3 e at most, in perchlorates, where our DFT code's match a calculation with all the electrons."}, "notes": ["Sites are numbered by element in the order of the structure's list, and are given only where an element's atoms differ by 0.05 e or more.", "A Bader charge is not an oxidation state: in a salt it's usually smaller, and in an alloy it also counts how the atoms share the space.", "Our own script averages the atoms' charges, and gives any maximum of the density on a bond between two like atoms of a non-metal or metalloid to those atoms.", "The remaining notes are on the crystal's structure and ground state.", "r²SCAN puts Cu's and Ag's filled d levels too high, so such a compound's gap is typically 0.6 to 1.1 eV too narrow, and can close."], "structure": {"cell": {"a": 12.813, "b": 3.835, "c": 5.529, "beta": 115.35}, "sites": [["Cu", "2a", 0, 0, 0], ["Cd", "2a", 0.3313, 0, 0.3164], ["Al", "2a", 0.6576, 0, 0.6324], ["S", "2a", 0.15, 0, 0.8636], ["S", "2a", 0.5086, 0, 0.2318], ["S", "2a", 0.8285, 0, 0.6115]], "relaxed_in": "r²SCAN", "starting_structure": "a calculated one, made by putting other elements into a structure from the Materials Project or the Crystallography Open Database and relaxing it with the learned potential PET-OMat"}, "values": {"mean_charges_e": {"Cu": 0.53, "Cd": 0.93, "Al": 2.33, "S": -1.26}, "charges_of_unlike_sites_e": {"S1": -1.38, "S2": -1.2, "S3": -1.19}, "mean_basin_volumes_Å3": {"Cu": 14.1, "Cd": 19.6, "Al": 5.4, "S": 27.9}}, "ground_state": {"method": "r²SCAN", "program": "our DFT code", "energy_above_hull_meV_per_atom": 28, "magnetic_order": "none"}, "run_times": {"this_property": ["Our DFT code, r²SCAN single point with Bader charges (6 atoms, 320 k-points): 13 s on 4 vCPUs (AMD EPYC)."]}}